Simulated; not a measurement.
{"formula": "AgAu6Sn", "space_group": "Amm2", "property": "orbital make-up of the electronic states", "method": {"name": "r²SCAN, with Löwdin's projections of the states", "program": "our DFT code", "known_error": "In our tests on 61 crystals, our DFT code and VASP agreed within 0.05 eV on a centre and 1 point on a share nine times in ten, but another choice of orbitals often changes a share by 10 to 60% of itself, and typically moves a centre by 0.1 eV, or by 0.3 for an early metal's d and 0.7 for a metal's p."}, "notes": ["Our DFT code projects the states on free atoms' orbitals, made orthogonal by Löwdin's method, and our own script averages over energy, so counts and shares are approximate.", "A shell's centre is the mean energy of the middle 80% of its filled states, over all its element's atoms, and its marks are the means around their 10% and 90% points. Its count includes its share of the bonds, so a formally empty shell has one too.", "Energies are from the Fermi level, and states are counted down to −12 eV, or −17 for Sn 5s and Sn 5p. A shell may have gaps between its marks, so its centre is a mean and needn't be a level. Weight in a distant band can pull a mark far out, and the centre too.", "Densities of states are of both spins, and are converged to about 5%, except beside narrow peaks and in dips. Those at the Fermi level are averaged over about 0.1 eV, so beside a steep edge they take in its tail.", "These states are calculated without spin–orbit coupling, which would split Au 5d and Sn 5p."], "caution": "Some of these results are doubtful; see the notes after them.", "values": {"filled_shells": {"Ag 4d": {"electrons_per_atom": 9.9, "centre_eV": -4.76, "lower_mark_eV": -6.3, "upper_mark_eV": -3.1}, "Au 5d": {"electrons_per_atom": 9.8, "centre_eV": -4.49, "lower_mark_eV": -6.4, "upper_mark_eV": -2.7}, "Sn 5s": {"electrons_per_atom": 1.6, "centre_eV": -7.64, "lower_mark_eV": -10.2, "upper_mark_eV": -1.5}, "Sn 5p": {"electrons_per_atom": 2.9, "centre_eV": -4.23, "lower_mark_eV": -7.4, "upper_mark_eV": -0.5}}, "states_at_the_fermi_level_per_eV_per_atom": 0.31, "mean_states_per_eV_per_atom_in_ranges_from_the_fermi_level": {"−1.5 to 0 eV": 0.31, "−0.3 to 0 eV": 0.29, "0 to 0.3 eV": 0.29, "0 to 1.5 eV": 0.29}, "shares_at_the_fermi_level_percent": {"Au 5d": 23, "Sn 5p": 20, "Sn 5s": 5, "Ag 4d": 2, "the rest": 50}, "states_at_the_fermi_level_per_eV_per_atom_of_its_element": {"Ag 4d": 0.053, "Au 5d": 0.092, "Sn 5s": 0.12, "Sn 5p": 0.5}}, "structure": {"cell": {"a": 4.273, "b": 8.045, "c": 8.458}, "sites": [["Ag", "2a", 0, 0, 0], ["Au", "2a", 0, 0, 0.4843], ["Au", "2b", 0.5, 0, 0.2388], ["Au", "4d", 0, 0.2509, 0.2406], ["Au", "4e", 0.5, 0.2446, 0.9858], ["Sn", "2b", 0.5, 0, 0.7328]], "relaxed_in": "r²SCAN", "starting_structure": "a calculated one from the Alexandria database"}, "ground_state": {"method": "r²SCAN", "program": "our DFT code", "energy_above_hull_meV_per_atom": 53, "magnetic_order": "none"}, "notes_on_the_results": {"notes": ["Within 1.5 eV of the Fermi level the density of states, per eV and atom and averaged over about 0.1 eV, is highest (0.36) at −0.55 eV. Within 1.5 eV of the Fermi level it is lowest (0.21) at −1.45 eV.", "The rest of the states lies in shells that aren't named, such as most elements' outer s, or in no orbital, as between the atoms. At the Fermi level it is so large that the named shells are a poor description. Most metals' empty p shells aren't projected on, so their neighbours' counts and shares take in part of that weight.", "The remaining notes are on the crystal's structure and ground state.", "Another structure of this formula, one from Alexandria in space group P-6m2, lies 22 meV per atom below the crystal."]}, "run_times": {"this_property": ["Our DFT code, r²SCAN single point with density of states (8 atoms, 288 k-points, 1,815-point k-mesh for the density of states): 25 s on 16 vCPUs (AMD EPYC)."]}}